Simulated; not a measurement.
{"formula": "CuMn2O6", "space_group": "P-31m", "property": "magnetic ordering temperature, exchange couplings and magnons", "method": {"name": "r²SCAN linear response, with a classical Monte Carlo", "program": "The DFT code and UppASD 6.0.2"}, "notes": ["The spins are turned slightly, with all the electrons free to relax, and the energy is mapped on E = −Σ J e·e over pairs of unit vectors, so a positive J favours parallel spins.", "The response leaves out the U with which the crystal was relaxed.", "The Curie–Weiss temperature is much rougher than an ordering temperature, and can have the wrong sign where couplings compete.", "A coupling's neighbours are the number of such pairs that an atom of its first site has, on average.", "The remaining notes are on the crystal's structure and ground state.", "r²SCAN+U+rVV10 can choose the wrong magnetic order, or give one to a crystal that really has none."], "caution": "Some of these results are doubtful; see the notes after them.", "values": {"curie_temperature_K": 277, "mean_field_temperature_K": 339, "curie_weiss_temperature_K": 339, "model_keeps_the_order": true, "magnon_bandwidth_meV": 166, "spin_wave_stiffness_meV_Å2": 440, "exchange_stiffness_pJ_per_m": 6.3, "mean_spins_with_what_they_induce_μB": {"Mn": 1.62}, "chief_couplings": [{"pair": "Mn–Mn", "distance_Å": 2.9, "neighbours": 3, "J_meV": 9.6}, {"pair": "Mn–Mn", "distance_Å": 4.15, "neighbours": 2, "J_meV": 10.6}, {"pair": "Mn–Mn", "distance_Å": 5.02, "neighbours": 6, "J_meV": 4.6}, {"pair": "Mn–Mn", "distance_Å": 5.06, "neighbours": 6, "J_meV": 3.1}, {"pair": "Mn–Mn", "distance_Å": 5.8, "neighbours": 3, "J_meV": -4.2}, {"pair": "Mn–Mn", "distance_Å": 6.51, "neighbours": 6, "J_meV": -0.5}, {"pair": "Mn–Mn", "distance_Å": 6.51, "neighbours": 6, "J_meV": -0.03}, {"pair": "Mn–Mn", "distance_Å": 7.13, "neighbours": 6, "J_meV": -0.6}]}, "structure": {"cell": {"a": 5.019, "c": 4.151}, "sites": [["Cu", "1a", 0, 0, 0], ["Mn", "2c", "1/3", "2/3", 0], ["O", "6k", 0.3453, 0, 0.2281]], "relaxed_in": "r²SCAN+U+rVV10 (U = 3 eV on Cu and 1.7 eV on Mn)", "starting_structure": "a calculated one from the Alexandria database"}, "ground_state": {"method": "r²SCAN+U+rVV10", "program": "dft", "energy_above_hull_meV_per_atom": 223, "magnetic_order": "ferrimagnetic"}, "notes_on_the_results": {"notes": ["An oxide or a halide without a gap is often a false metal, whose couplings can be far from the real crystal's.", "In this calculation it is a metal. The moments on Cu (0.85 μB) and O (0.23 μB) count as induced, and not as spins. Induced moments are by Hirshfeld's partitioning.", "All of one atom's couplings add up to: Mn +87.8 meV. The model fades them out between 12 and 24 Å, and each sum is of the faded ones, though the chief couplings are given whole.", "In the model this order is stable against every small turn, so no spiral, canting or other order lies lower.", "The magnons are from linear spin-wave theory without anisotropy. Their stiffness is the geometric mean of three principal values that run from 400 to 530 meV Å². The higher magnons would be broadened by the electrons' spin flips.", "The response is on a k-mesh of 1,200 points, with a smearing of 0.1 eV.", "A metal's distant couplings converge slowly. In our test on 142 metals of up to 16 atoms, by the force theorem, a k-mesh 1.5 times as fine, with the couplings faded out by 36 Å, changed the mean-field temperature by a median 1%. It changed those stiffnesses and magnon speeds that we would give as values by a median 3%, and one in ten by over 14%, and it reversed the order's stability against small turns in 9 of the metals.", "The remaining notes are on the crystal's structure and ground state.", "The crystal comes out as a metal with its U, which suits insulators: a U favours moments, and an order of charges or orbitals that would open a gap can be missed."]}, "run_times": {"this_property": ["r²SCAN single point (9 atoms, 162 k-points, spin-polarised, light settings): 17 s on 4 vCPUs (Intel Xeon).", "r²SCAN single point with exchange couplings (9 atoms, 1,200 k-points, spin-polarised): 23 min on 4 vCPUs (Intel Xeon).", "UppASD, classical Heisenberg Monte Carlo temperature scan with the model's ground state and spin waves (2 spins and 1,264 couplings per cell, supercells of some thousands of spins): 7.2 min on 2 vCPUs (AMD EPYC).", "Together these used 1.8 vCPU-hours."]}}